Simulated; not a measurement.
{"formula": "Tl4PoBr2", "space_group": "I-42d", "property": "electric field gradients and quadrupole couplings", "method": {"name": "r²SCAN+rVV10", "program": "dft", "known_error": "In our tests on 74 crystals, 83 quadrupole couplings of various elements lay typically 10% from the measured ones, and within 25% four times in five, though small ones can be far off."}, "notes": ["The gradients are for atoms at rest. Vzz is the tensor's principal value of largest size. A coupling is the size of eQVzz/h, for the isotope's tabulated quadrupole moment Q (Stone, IAEA, INDC(NDS)-0833, 2021).", "Spin–orbit coupling is left out, which can move the gradients at and beside Tl and Po. In our tests it moved some heavy elements' by next to nothing, and Bi's in Bi₂Se₃ by over half.", "We haven't compared a gradient at Tl and Po with measurement, so the known error doesn't cover it.", "The remaining notes are on the crystal's structure and ground state.", "Nearly all the compounds of Po from which the hull is built are copies of like elements' compounds, so a missing competing phase is likelier than usual.", "The ground state's two gaps alone don't show whether spin–orbit coupling has inverted the bands.", "Without spin–orbit coupling, the gap in r²SCAN+rVV10 of a compound of Pb, Bi or Po can be far wider than the real one, as it is in PbTe and Bi₂Te₃.", "With spin–orbit coupling a gap in r²SCAN+rVV10 is usually too narrow, unless the bands are inverted, so it needn't be nearer the real one than the gap without."], "caution": "Some of these results are doubtful; see the notes after them.", "values": {"sites": {"Tl": {"Vzz_1e21_V_per_m2": -12.1, "asymmetry": 0.85}, "Po": {"Vzz_1e21_V_per_m2": -3.1, "asymmetry": 0.0}, "Br": {"Vzz_1e21_V_per_m2": 1.36, "asymmetry": 0.31, "Vzz_axis": "at right angles to c", "isotope": "79Br", "quadrupole_coupling_size_MHz": 10.1, "highest_NQR_line_MHz": 5.15}}}, "structure": {"cell": {"a": 9.762, "c": 10.074}, "sites": [["Tl", "16e", 0.0751, 0.1703, 0.3014], ["Po", "4a", 0, 0, 0], ["Br", "8d", 0.3557, 0.25, 0.125]], "relaxed_in": "r²SCAN+rVV10", "starting_structure": "a guess, made by putting other elements into another crystal's structure, with its cell estimated from like compounds, by learned potentials and a fit to DFT's volumes"}, "ground_state": {"method": "r²SCAN+rVV10", "program": "dft", "energy_above_hull_meV_per_atom": 26, "magnetic_order": "none"}, "notes_on_the_results": {"notes": ["By Löwdin's projections, Br's p orbital along the axis of Vzz holds 1.76 electrons, and the two across it 1.78 each on average. These counts move charge from anions to cations, so they compare only between sites with like neighbours, and to about 0.03 electron. In our tests an imbalance of under 0.2 electron followed the gradient poorly.", "Where the asymmetry is near 1, Vzz's sign and axis say little."]}, "run_times": {"this_property": ["r²SCAN+rVV10 single point with electric field gradients (14 atoms, 5×5×5 k-mesh): 76 s on 4 vCPUs (Intel Xeon).", "r²SCAN+rVV10 single point (14 atoms, 5×5×5 k-mesh): 78 s on 4 vCPUs (Intel Xeon).", "Together these used 10 vCPU-minutes."]}}